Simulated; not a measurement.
{"formula": "Y2IrZn", "space_group": "Fm-3m", "property": "orbital make-up of the electronic states", "method": {"name": "r²SCAN, with Löwdin's projections of the states", "program": "our DFT code", "known_error": "In our tests on 61 crystals, our DFT code and VASP agreed within 0.05 eV on a centre and 1 point on a share nine times in ten, but another choice of orbitals often changes a share by 10 to 60% of itself, and typically moves a centre by 0.1 eV, or by 0.3 for an early metal's d and 0.7 for a metal's p."}, "notes": ["Our DFT code projects the states on free atoms' orbitals, made orthogonal by Löwdin's method, and our own script averages over energy, so counts and shares are approximate.", "A shell's centre is the mean energy of the middle 80% of its filled states, over all its element's atoms, and its marks are the means around their 10% and 90% points. Its count includes its share of the bonds, so a formally empty shell has one too.", "In our tests against measurement (in arXiv:1505.05245 and arXiv:2007.11150), r²SCAN put the d states of Zn and Cd 1.6 to 3.2 eV too high.", "Energies are from the Fermi level, and states are counted down to −12 eV, or −17 for Y 4d and Zn 3d. A shell may have gaps between its marks, so its centre is a mean and needn't be a level. Weight in a distant band can pull a mark far out, and the centre too.", "Densities of states are of both spins, and are converged to about 5%, except beside narrow peaks and in dips. Those at the Fermi level are averaged over about 0.1 eV, so beside a steep edge they take in its tail.", "The rest of the states lies in shells that aren't named, such as most elements' outer s, or in no orbital, as between the atoms. Most metals' empty p shells aren't projected on, so their neighbours' counts and shares take in part of that weight.", "The d shell of Y is wide enough to take in part of the neighbours' states, so its weight in the filled states and at the Fermi level can be too high.", "These states are calculated without spin–orbit coupling, which would split Ir 5d."], "values": {"filled_shells": {"Y 4d": {"electrons_per_atom": 2.3, "centre_eV": -2.33, "lower_mark_eV": -4.7, "upper_mark_eV": -0.4}, "Ir 5d": {"electrons_per_atom": 8.1, "centre_eV": -2.52, "lower_mark_eV": -3.1, "upper_mark_eV": -1.6}, "Zn 3d": {"electrons_per_atom": 9.9, "centre_eV": -7.51, "lower_mark_eV": -7.6, "upper_mark_eV": -7.5}}, "states_at_the_fermi_level_per_eV_per_atom": 0.5, "mean_states_per_eV_per_atom_in_ranges_from_the_fermi_level": {"−1.5 to 0 eV": 0.49, "−0.3 to 0 eV": 0.53, "0 to 0.3 eV": 0.52, "0 to 1.5 eV": 0.58}, "shares_at_the_fermi_level_percent": {"Y 4d": 53, "Ir 5d": 16, "Zn 3d": 1, "the rest": 31}, "states_at_the_fermi_level_per_eV_per_atom_of_its_element": {"Y 4d": 0.53, "Ir 5d": 0.31, "Zn 3d": 0.011}}, "structure": {"cell": {"a": 6.944}, "sites": [["Y", "8c", 0.25, 0.25, 0.25], ["Ir", "4a", 0, 0, 0], ["Zn", "4b", 0.5, 0.5, 0.5]], "relaxed_in": "r²SCAN", "starting_structure": "a calculated one from the Materials Project"}, "ground_state": {"method": "r²SCAN", "program": "our DFT code", "energy_above_hull_meV_per_atom": 40, "magnetic_order": "none"}, "notes_on_the_results": {"notes": ["Within 1.5 eV of the Fermi level the density of states, per eV and atom and averaged over about 0.1 eV, is highest (1.07) at the upper end of that range. Within 1.5 eV of the Fermi level it is lowest (0.14) at −1.45 eV.", "The remaining notes are on the crystal's structure and ground state.", "Another structure of this formula, one from Alexandria in space group P2_1/m, lies 31 meV per atom below the crystal."]}, "run_times": {"this_property": ["Our DFT code, r²SCAN single point with density of states (4 atoms, 9×9×9 k-mesh, 16×16×16 k-mesh for the density of states): 9 s on 4 vCPUs (AMD EPYC)."]}}